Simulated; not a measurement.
{"formula": "C18H18Bi2Br6S4", "space_group": "P-1", "property": "one free layer's structure and bands, and the energy to peel it off the crystal", "method": {"name": "r²SCAN+rVV10, with HSE06 for the gap that is marked so", "program": "dft", "known_error": "In our tests its exfoliation energies lay within the wide scatter of measurements for three crystals and 35% under the one measurement for a fourth, the gaps of 11 monolayers were on average a fifth narrower than tunnelling spectra give on a substrate (which itself narrows them), and the ionisation energies of three dichalcogenides were within 0.15 eV of the usual values on a substrate, so that with the narrow gaps their affinities came out 0.4 to 0.6 eV too large, while wide-gap BN's ionisation energy was 1.5 eV too small. Those tests were all without HSE06."}, "notes": ["Here k is in the reciprocal vectors of the layer's cell.", "The layer's other figures leave out spin–orbit coupling.", "The shortest contact between the crystal's layers is H–H.", "The layer was relaxed with about 14 Å of vacuum between its images, keeping its symmetry, and wasn't tested for distortions or unstable vibrations. Its cell is converged to about 0.3% by its stress, with any steps made between relaxations in fixed cells.", "The space group and the ground state are the bulk crystal's, as are the sizes of the errors in the later notes, though their warnings about the method hold for the layer too.", "The remaining notes are on the crystal's structure and ground state.", "Without spin–orbit coupling, the gap in r²SCAN+rVV10 of a compound of Pb, Bi or Po can be far wider than the real one, as it is in PbTe and Bi₂Te₃.", "With spin–orbit coupling a gap in r²SCAN+rVV10 is usually too narrow, so it needn't be nearer the real one than the gap without."], "caution": "Some of these results are doubtful; see the notes after them.", "values": {"exfoliation_energy_meV_per_Å2": 13.2, "exfoliation_energy_meV_per_atom": 27, "layer_band_gap_eV": 2.4, "layer_gap_is_direct": null, "layer_least_direct_gap_eV": 2.45, "layer_least_direct_gap_at": "k = (0, 0.5)", "layer_band_gap_hse06_eV": 2.98, "layer_band_gap_with_spin_orbit_eV": 2.03, "layer_ionisation_energy_eV": 5.65, "layer_electron_affinity_eV": 3.25, "layer_magnetic_order": "none", "layer_thickness_between_outermost_nuclei_Å": 6.41, "layer_strain_when_freed_percent": {"least": -0.5, "greatest": 0.7}, "layer_spacing_in_the_crystal_Å": 7.14, "shortest_contact_between_layers_Å": 2.13}, "structure": {"free_layer": {"layer_group_in_its_standard_setting": "p-1", "cell": {"a": 6.886, "b": 14.463, "gamma": 101.13}, "columns": ["element", "x", "y", "height_Å"], "atoms": [["Bi", 0.2267, 0.4206, -0.595], ["Bi", 0.7733, 0.5794, 0.595], ["C", 0.4665, 0.2255, -2.537], ["C", 0.6117, 0.7893, -2.419], ["C", 0.0754, 0.1106, -1.628], ["C", 0.8842, 0.0614, -1.446], ["C", 0.1215, 0.872, -0.76], ["C", 0.1701, 0.1701, -0.631], ["C", 0.9292, 0.8231, -0.589], ["C", 0.7809, 0.07, -0.257], ["C", 0.5846, 0.0209, -0.077], ["C", 0.4154, 0.979, 0.077], ["C", 0.2191, 0.93, 0.257], ["C", 0.0708, 0.1769, 0.589], ["C", 0.8299, 0.8299, 0.631], ["C", 0.8785, 0.128, 0.76], ["C", 0.1158, 0.9386, 1.446], ["C", 0.9246, 0.8894, 1.628], ["C", 0.3883, 0.2107, 2.419], ["C", 0.5335, 0.7745, 2.537], ["H", 0.3548, 0.2438, -3.206], ["H", 0.659, 0.842, -3.189], ["H", 0.5082, 0.7297, -2.837], ["H", 0.6076, 0.2734, -2.689], ["H", 0.486, 0.1531, -2.683], ["H", 0.1493, 0.1038, -2.567], ["H", 0.812, 0.0159, -2.232], ["H", 0.1968, 0.8649, -1.694], ["H", 0.5404, 0.819, -1.597], ["H", 0.4596, 0.181, 1.597], ["H", 0.8032, 0.1351, 1.694], ["H", 0.188, 0.9841, 2.232], ["H", 0.8507, 0.8962, 2.567], ["H", 0.514, 0.8469, 2.683], ["H", 0.3924, 0.7266, 2.689], ["H", 0.4918, 0.2703, 2.837], ["H", 0.341, 0.158, 3.189], ["H", 0.6452, 0.7562, 3.206], ["S", 0.8237, 0.7425, -1.843], ["S", 0.4042, 0.2427, -0.826], ["S", 0.5958, 0.7573, 0.826], ["S", 0.1763, 0.2575, 1.843], ["Br", 0.0292, 0.3512, -2.8], ["Br", 0.5719, 0.4885, -2.002], ["Br", 0.1553, 0.603, -0.995], ["Br", 0.8447, 0.397, 0.995], ["Br", 0.4281, 0.5115, 2.002], ["Br", 0.9708, 0.6488, 2.8]], "relaxed_in": "r²SCAN+rVV10"}, "bulk_crystal": {"cell": {"a": 6.908, "b": 9.369, "c": 11.502, "alpha": 90.81, "beta": 95.22, "gamma": 109.85}, "sites": [["Bi", "2i", 0.2014, 0.4535, 0.3925], ["C", "2i", 0.0111, 0.2019, 0.1506], ["C", "2i", 0.0657, 0.2294, 0.0372], ["C", "2i", 0.0952, 0.1104, 0.2201], ["C", "2i", 0.1951, 0.591, 0.888], ["C", "2i", 0.2084, 0.1734, 0.9951], ["C", "2i", 0.2383, 0.0541, 0.1778], ["C", "2i", 0.2433, 0.0235, 0.6507], ["C", "2i", 0.2984, 0.086, 0.0648], ["C", "2i", 0.4402, 0.0262, 0.0202], ["H", "2i", -0.003, 0.2946, 0.981], ["H", "2i", 0.0474, 0.5081, 0.905], ["H", "2i", 0.251, 0.1968, 0.9072], ["H", "2i", 0.2687, 0.1398, 0.6266], ["H", "2i", 0.2806, 0.6536, 0.9679], ["H", "2i", 0.2887, 0.535, 0.8474], ["H", "2i", 0.3013, 0.9834, 0.232], ["H", "2i", 0.3062, 1.0224, 0.7408], ["H", "2i", 0.3162, -0.0313, 0.5928], ["S", "2i", 0.0348, 0.0796, 0.3661], ["S", "2i", 0.1523, 0.7194, 0.7833], ["Br", "2i", 0.0139, 0.3393, 0.619], ["Br", "2i", 0.3914, 0.5876, 0.2058], ["Br", "2i", 0.4718, 0.6849, 0.5541]], "relaxed_in": "r²SCAN+rVV10", "starting_structure": "a measured one from the Crystallography Open Database"}}, "ground_state": {"method": "r²SCAN+rVV10", "program": "dft", "energy_above_hull_meV_per_atom": 139, "magnetic_order": "none"}, "notes_on_the_results": {"notes": ["The layer changes its shape when it's freed, with atoms moving by up to 0.7 Å.", "The layer's gap comes out indirect, with its valence top at a point near k = (0.28, 0.29) and its conduction bottom at k = (0, 0.5), but by under 0.1 eV, too little for the method to settle.", "In HSE06, by the DFT code, at the same positions and without spin–orbit coupling, the layer's gap is 2.98 eV, direct or nearly so. The crystal's gap in HSE06 is 3.01 eV.", "In the DFT code's r²SCAN+rVV10, the layer's gap is 2.03 eV with spin–orbit coupling and 2.40 eV without."]}, "run_times": {"this_property": ["r²SCAN+rVV10 single point, 13 runs (48 atoms): from 13 s (32 k-points) to 21 s (8 k-points, cell with vacuum) on 16 vCPUs (AMD EPYC), summing to 3.7 min.", "r²SCAN+rVV10 relaxation in a fixed cell, 7 runs (48 atoms): from 52 s (8 k-points, cell with vacuum, 11 steps) to 3.2 min (8 k-points, cell with vacuum, 23 steps) on 16 vCPUs, summing to 9.1 min.", "r²SCAN+rVV10 single point with band energies, 6 runs (48 atoms, cell with vacuum): from 31 s (6 k-points, bands at 15 k-points) to 70 s (6 k-points, bands at 47 k-points) on 16 vCPUs (AMD EPYC), summing to 4.7 min.", "HSE06 single point with band energies, 2 runs (48 atoms): 42 s (18 k-points, bands at 3 k-points) and 67 s (3 k-points, bands at 4 k-points, cell with vacuum) on 32 vCPUs (AMD EPYC).", "r²SCAN+rVV10+SOC single point with band energies, 2 runs (48 atoms, 6 k-points, cell with vacuum): 58 s (with a search for the band edges over many further k-points) and 61 s (bands at 12 k-points) on 16 vCPUs (AMD EPYC).", "Together these used 6.2 vCPU-hours."]}}